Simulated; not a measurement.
{"formula": "La2Cu2O2SeS", "space_group": "P4mm", "property": "spin–orbit splittings at the band edges", "method": {"name": "r²SCAN with spin–orbit coupling", "program": "dft", "known_error": "In our tests on 11 semiconductors with no atom heavier than tellurium, r²SCAN's split-off energies were typically 5% under the measured ones (in Carrier and Wei, arXiv:cond-mat/0403409), while its gaps are usually too narrow, and its spin splittings have had only one test against measurement (Sakano et al., arXiv:1205.3005)."}, "notes": ["The bands, and so the gap, were made self-consistent with spin–orbit coupling, with no atom moved.", "The remaining notes are on the crystal's structure and ground state.", "r²SCAN binds monovalent Cu in oxides too weakly against divalent Cu and the metal, by about 0.1 eV for each Cu atom in our test against measurement. So it makes Cu₂O unstable against CuO and Cu, though the real one is stable.", "r²SCAN puts Cu's and Ag's filled d levels too high, so such a compound's gap is typically 0.6 to 1.1 eV too narrow, and can close."], "values": {"r²SCAN_gap_without_the_coupling_eV": 1.88, "r²SCAN_gap_with_the_coupling_eV": 1.85, "valence_top_at": "Γ", "conduction_bottom_at": "Γ", "valence_spin_splitting_meV": 0, "valence_spin_splitting_coefficient_α_eV_Å": "under 0.05", "conduction_spin_splitting_meV": 0, "conduction_spin_splitting_coefficient_α_eV_Å": "under 0.05"}, "structure": {"cell": {"a": 4.017, "c": 8.691}, "sites": [["La", "1a", 0, 0, 0], ["La", "1b", 0.5, 0.5, 0.2883], ["Cu", "2c", 0.5, 0, 0.6621], ["O", "2c", 0.5, 0, 0.1439], ["Se", "1a", 0, 0, 0.485], ["S", "1b", 0.5, 0.5, 0.8097]], "relaxed_in": "r²SCAN", "starting_structure": "a calculated one from the Materials Project"}, "ground_state": {"method": "r²SCAN", "program": "dft", "energy_above_hull_meV_per_atom": 1, "magnetic_order": "none"}, "notes_on_the_results": {"notes": ["Without the coupling, neither edge is a threefold level that lies clear of the other bands, so no split-off energy is given.", "Spins at the valence edge: the band's two branches lie within 1 meV of each other. Near Γ they have no splitting that is linear in k, or one with a coefficient under 0.05 eV Å.", "Spins at the conduction edge: the band's two branches lie within 1 meV of each other. Near Γ they have no splitting that is linear in k, or one with a coefficient under 0.05 eV Å."]}, "run_times": {"this_property": ["r²SCAN+SOC single point with band energies (8 atoms, 64 k-points, with a search for the band edges over many further k-points): 21 s on 16 vCPUs (AMD EPYC)."]}}